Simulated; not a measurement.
{"title": "Selective deposition: binding and first reactions of Hf(MeCp)₂Me₂ [dimethylbis(methylcyclopentadienyl)hafnium] on amorphous Si₃N₄ with 4.3 NH₂ and 4.3 NH per nm²", "notation": "A star marks what is bound to the surface. MeCp is methylcyclopentadienyl and Me is methyl.", "series": [{"series": "Selective deposition: Hf(MeCp)₂Me₂ [dimethylbis(methylcyclopentadienyl)hafnium] on each surface", "what_changes": "the surface"}, {"series": "Selective deposition: each precursor on amorphous Si₃N₄ with 4.3 NH₂ and 4.3 NH per nm²", "what_changes": "the precursor"}], "method": {"slab": "The slab was cut from a glass that learned NEP potentials quenched from the melt, and that r²SCAN+rVV10 relaxed to zero stress. Its lower part is held, and the cut bonds there are capped with H. The learned PET-MAD-S 1.6 annealed both the glass and the slab's top, and r²SCAN+rVV10 then chose among several forms. The cell holds 2 copies of that patch, and the counts and areas in its description are for one. For this record DFT relaxed all but the 78 held atoms of the slab's 210 (Si₆₂N₉₂H₅₆), in a periodic cell of 14.85 by 15.68 Å at 91° (2.33 nm²) that is 32.5 Å high.", "dft": "Plane-wave PAW DFT, with a cutoff of 510 eV (around which the plane waves fade out), the Γ point alone, Gaussian smearing of 0.01 eV and a dipole correction. Each gas is one molecule in a box, at the same cutoff. Structures were converged on r²SCAN+rVV10's own forces, to 0.03 eV/Å unless a doubt says otherwise, by our optimiser, in which a learned potential only chooses the next point. Each energy is then a single point with a search for lower electronic states, magnetic ones included. The values in HSE06-D3(BJ), optB88-vdW, rev-vdW-DF2 and ωB97M-V are such single points on r²SCAN+rVV10's structures, and not those methods' own minima or saddles.", "search_for_poses": "Poses of the whole molecule were proposed by the learned potential PET-MAD-S 1.6.0 and another learned potential, from 240 starts and by brief heating. DFT relaxed 7 of the lowest. The bound state is the lowest that stayed whole, of those and of the reactions' own starts, and a lower one may exist.", "search_for_reactions": "The sorts of reaction were chosen by rule, from the molecule's groups and the face's sites. Each was searched with the potential PET-MAD (PET-MAD-S 1.6, learned from r²SCAN without spin), with D3(BJ) added, from many docked starts at a few sites of each kind and from the lowest poses, by climbing from half-made bonds and by driving them. A second search with a learned potential proposed further paths. DFT followed the likeliest paths of the likeliest sorts, going by their tops and by how firmly their products are held. A product is its own path's, and a lower one may lie at another site. A saddle has a negative curvature in DFT, and was followed down on both sides. No barrier was searched for between the gas, the bound state and a path's own start. A lower path, or another reaction altogether, may exist.", "warnings": "The optimiser's points go through the program's interface for dynamics, which can warn of a trajectory's energy whenever the search jumps to an unrelated structure. A real change of electronic state at a given structure shows against its single point, and is then listed as a doubt.", "states": "All of these are r²SCAN+rVV10's, unless a key names another method. An atom's number is its place in the cell, and a bonded neighbour is any atom within about 1.3 times the sum of the covalent radii, which at a saddle can be a mere contact. Energies count from the surface before the step, with any arriving gas far away. An imaginary wavenumber is from DFT's curvature along a direction that the optimiser's model gave, so its size is a lower limit. A slab's gap and edges are those of the whole thin slab at its k-points, surface states and underside included, so they aren't the material's own. Where a molecule has no bound empty level, its LUMO is a state of its box. The dipole is the whole cell's, and is positive where its positive end is on top. Lists of vibrations hold the other atoms still, and so can give a smaller imaginary one. Positions are those of the molecule and the atoms that hold it, with the vacuum along +z."}, "known_errors": ["This method's transition states missed our check against measurements: r²SCAN+rVV10 put 18 of 19, mostly of small molecules on silicon and metals, lower against the gas than experiments do, and was off by 0.38 eV on average (76% of their mean size, or 3.7 decades in a rate at 250 °C), and rev-vdW-DF2 by 0.30 eV (59%). A second check judged r²SCAN+rVV10's mean errors by pass marks that we fixed beforehand. Its measurements are mostly of small molecules, and its desorptions mostly of weakly bound ones, near 200 K. The 55 free-energy barriers to desorption from metals were 22% off, mostly too high, which passes, but is no better than guessing one value for all (rev-vdW-DF2 was 30% off, mostly too low, and misses). Without Au and Ag r²SCAN+rVV10's error is 32%, which would miss. The 31 on bare oxides and graphite were 18% off, which passes (rev-vdW-DF2 was 29% off, and misses). The 20 prefactors of desorption were 1.5 decades off, mostly too high, which only just passes, but is no better than guessing one value for all. The 16 free-energy barriers to a first reaction on metals were 26% off, mostly too low, which misses (rev-vdW-DF2 was 26% off, mostly too low, and misses). The 14 free-energy barriers to a layer's decomposition on metals were 51% off, mostly too high, which misses, and is no better than guessing one value for all (rev-vdW-DF2 was 50% off, and misses). The worst was four times too high, in a perfect layer that left its fragments no free site, and 3 more layers gave no value. The 10 chances that a precursor reacts at a collision were 4.2 decades off, too high in 8, which misses, and is no better than guessing one value for all (rev-vdW-DF2 was 4.0 decades off, too high in 8, and misses). About half of those references are our estimates from the dose that saturates a face, whereas the calculation is for its best site. The 12 chances that H₂ or CH₄ reacts at a collision with a metal were 1.6 decades off, too high in 12, which passes (rev-vdW-DF2 was 1.0 decades off, too high in 10, and passes). The 43 full layers' densities were 27% off, which misses. On metals the outcome was right for 42 of 43 molecules that react on heating, and 18 of 27 that leave whole, which misses. Another 5 of its slowest cases hadn't ended. No rate was checked for a precursor of Mo, Ru or Hf, on a native oxide, or for any precursor on a layer.", "In r²SCAN+rVV10, 39 bound states moved by 0.02 eV on average (1% of the binding), and by 0.2 eV at most. The tops of 34 fastest reactions moved by 0.11 eV (11% of the barrier): four were lower by 0.1 to 0.5 eV, and three were higher, the worst by 0.8 and 1.2 eV. Once a slower reaction's top fell by 0.5 eV, which made it the fastest. Both searches share their potentials and their rules for sites, so they can miss the same path.", "Outside the rates, energies are electronic ones, extrapolated to no smearing, with no zero-point, thermal or entropy terms and no spin–orbit coupling. They hold for this slab and coverage, and the slab's size wasn't varied for this case.", "The face is one ideal slab, without steps, defects or impurities other than any that its description names, and it carries one such molecule in each cell.", "These are calculated steps on ideal slabs, and no forecast of whether or where a film grows, even where the methods agree. A rule that we built on such steps called 22 of 50 published cases of selective deposition rightly (44%), where always saying “no selectivity” gets 25.", "The Si₃N₄ slab isn't in its lowest form. The values here count from the slab as it was prepared, unless they say otherwise."], "doubts": ["This is one patch of 1.2 nm² of one glass, whose sites differ from each other and from other patches'. Its top has tetrahedra that share an edge, which may be unusually reactive."], "binding": {"value": {"quantity": "adsorption energy, which is negative where it binds. With its sign turned it's the barrier to desorption, if none lies in the way of adsorption", "eV": {"r²SCAN+rVV10": -0.89, "HSE06-D3(BJ)": -1.01, "optB88-vdW": -1.0, "rev-vdW-DF2": -0.75, "ωB97M-V": -0.97}, "agreement": "The slab's 5 methods with dispersion agree on the sign, and span 0.26 eV, or 29% of r²SCAN+rVV10's value."}, "relaxed_poses_above_the_lowest_in_r²SCAN+rVV10_eV": "0.00, 0.01, 0.01, 0.04, 0.08, 0.55, 0.57. These are the relaxations' own energies, before any search for a lower magnetic state.", "held_by": "no bond or hydrogen bond, going by distances", "shortest_distances_Å": {"its C to the face's H": 2.36}, "states": {"the surface alone": {"bonded_neighbours_Å": {"H202": "N200 1.01", "H208": "N206 1.01"}, "bader_charges_e": {"H202": 0.38, "H208": 0.37}, "gap_eV": {"r²SCAN+rVV10": 3.77, "HSE06-D3(BJ)": 4.4}, "band_edges_from_the_vacuum_eV": {"r²SCAN+rVV10": {"highest_filled": -4.53, "lowest_empty": -0.76}, "HSE06-D3(BJ)": {"highest_filled": -5.15, "lowest_empty": -0.75}}, "dipole_e_Å": 0.96}, "the free molecule": {"bonded_neighbours_Å": {"Hf211": "12 C at 2.24 to 2.56", "C212": "H218 1.08, C213 1.41, C217 1.42, Hf211 2.50", "C230": "H237 1.08, C229 1.41, C225 1.42, Hf211 2.48"}, "bader_charges_e": {"Hf211": 2.17, "C212": -0.18, "C230": -0.18}, "homo_lumo_gap_eV": {"r²SCAN+rVV10": 4.4, "HSE06-D3(BJ)": 5.24}}, "the bound molecule": {"bonded_neighbours_Å": {"H202": "N200 1.01", "H208": "N206 1.01", "Hf211": "12 C at 2.24 to 2.58", "C212": "H218 1.08, C213 1.42, C217 1.42, Hf211 2.48", "C230": "H237 1.08, C229 1.42, C225 1.42, Hf211 2.48"}, "bader_charges_e": {"H202": 0.4, "H208": 0.39, "Hf211": 2.17, "C212": -0.22, "C230": -0.2, "sum over the atoms from the gas": 0.0}, "gap_eV": {"r²SCAN+rVV10": 3.16, "HSE06-D3(BJ)": 4.16}, "dipole_e_Å": 0.7}}, "vibrations": {"method": "r²SCAN+rVV10, harmonic, with imaginary wavenumbers written as negative", "moving_atoms": "C14H20Hf", "zero_point_energy_less_the_reactants_eV": 0.02, "wavenumbers_per_cm": [3239, 3225, 3221, 3214, 3207, 3206, 3198, 3179, 3114, 3111, 3085, 3082, 3069, 3064, 3064, 3060, 3021, 3020, 2984, 2980, 1523, 1518, 1496, 1487, 1482, 1475, 1440, 1437, 1435, 1432, 1430, 1429, 1417, 1411, 1403, 1400, 1382, 1375, 1266, 1259, 1256, 1254, 1162, 1152, 1095, 1090, 1072, 1064, 1055, 1049, 1044, 1042, 992, 992, 954, 947, 927, 915, 890, 873, 870, 865, 842, 826, 818, 810, 651, 646, 639, 634, 632, 629, 618, 609, 525, 489, 472, 437, 361, 359, 341, 332, 317, 300, 268, 261, 238, 229, 221, 216, 182, 173, 158, 146, 141, 136, 103, 87, 64, 59, 58, 38, 29, 24, 15]}, "positions_Å": "N200 6.51 18.29 14.04; H202 6.61 17.33 14.35; N206 6.47 9.59 14.81; H208 7.00 10.07 15.53; Hf211 8.05 14.21 17.60; C212 7.66 12.26 16.11; C213 8.87 11.91 16.76; C214 10.18 11.60 16.12; C215 8.57 11.77 18.13; C216 7.19 11.97 18.33; C217 6.61 12.28 17.08; H218 7.51 12.40 15.04; H219 10.17 10.58 15.72; H220 11.00 11.69 16.83; H221 10.40 12.26 15.27; H222 9.29 11.55 18.91; H223 6.67 11.94 19.28; H224 5.57 12.49 16.88; C225 6.03 15.38 16.65; C226 6.42 16.20 17.74; C227 5.59 16.53 18.93; C228 7.70 16.72 17.43; C229 8.09 16.25 16.15; C230 7.06 15.41 15.67; H231 5.10 14.84 16.56; H232 4.99 17.43 18.73; H233 6.21 16.73 19.81; H234 4.90 15.73 19.18; H235 8.29 17.36 18.07; H236 9.02 16.49 15.66; H237 7.03 14.89 14.72; C238 10.26 14.56 17.39; H239 10.81 13.87 18.03; H240 10.51 15.58 17.71; H241 10.65 14.44 16.37; C242 7.95 14.50 19.81; H243 8.31 15.50 20.08; H244 6.96 14.39 20.26; H245 8.61 13.77 20.31"}, "reactions": [{"sort": "exchange of its Me with the face's N–H", "equation": "N–H* + Hf(MeCp)₂Me₂ → N–Hf(MeCp)₂Me* + CH₄", "reacting_bonds": {"where_the_path's_search_began": "at an NH₂ bonded to one Si, with that group's own hydrogen", "bonds_to_form": ["H203–C238", "Hf211–N199"], "bonds_to_break": ["N199–H203", "Hf211–C238"]}, "outcome": "One saddle was found on the path.", "values": [{"quantity": "barrier, from the bound molecule to the highest saddle", "eV": {"r²SCAN+rVV10": 1.01, "HSE06-D3(BJ)": 0.98, "optB88-vdW": 1.01, "rev-vdW-DF2": 0.98, "ωB97M-V": 1.17}, "agreement": "The slab's 5 methods with dispersion span 0.19 eV, or 19% of r²SCAN+rVV10's value."}, {"quantity": "energy of the highest saddle, from the reactants apart", "eV": {"r²SCAN+rVV10": 0.11, "HSE06-D3(BJ)": -0.03, "optB88-vdW": 0.01, "rev-vdW-DF2": 0.23, "ωB97M-V": 0.2}, "agreement": "The slab's 5 methods with dispersion lie on both sides of zero, and span 0.26 eV, or 236% of r²SCAN+rVV10's value."}, {"quantity": "reaction energy with all the products on the surface, from the reactants apart", "eV": {"r²SCAN+rVV10": -2.22, "HSE06-D3(BJ)": -2.43, "optB88-vdW": -2.46, "rev-vdW-DF2": -2.11, "ωB97M-V": -2.35}, "agreement": "The slab's 5 methods with dispersion agree on the sign, and span 0.35 eV, or 16% of r²SCAN+rVV10's value."}, {"quantity": "reaction energy with the by-product in the gas, from the reactants apart", "eV": {"r²SCAN+rVV10": -2.01, "HSE06-D3(BJ)": -2.21, "optB88-vdW": -2.21, "rev-vdW-DF2": -1.93, "ωB97M-V": -2.13}, "agreement": "The slab's 5 methods with dispersion agree on the sign, and span 0.28 eV, or 14% of r²SCAN+rVV10's value."}, {"quantity": "desorption energy of the by-product, which includes the surface's relaxation afterwards, with no barrier searched for", "eV": {"r²SCAN+rVV10": 0.21, "HSE06-D3(BJ)": 0.22, "optB88-vdW": 0.24, "rev-vdW-DF2": 0.18, "ωB97M-V": 0.22}, "agreement": "The slab's 5 methods with dispersion agree on the sign, and span 0.06 eV, or 29% of r²SCAN+rVV10's value."}], "states": [{"state": "the path's start", "is": "a minimum", "energy_eV": -0.55, "lengths_Å": {"H203–C238": 2.2, "Hf211–N199": 2.56, "N199–H203": 1.02, "Hf211–C238": 2.33}, "bonded_neighbours_Å": {"N199": "H201 1.02, H203 1.02, Si127 1.77, Hf211 2.56", "H203": "N199 1.02", "Hf211": "12 C at 2.33 to 2.61, N199 2.56", "C238": "H240 1.10, H239 1.10, H241 1.10, Hf211 2.33"}, "bader_charges_e": {"N199": -1.57, "H203": 0.39, "Hf211": 2.18, "C238": -0.4, "sum over the atoms from the gas": -0.04}, "gap_eV": {"r²SCAN+rVV10": 3.88, "HSE06-D3(BJ)": 4.43}, "dipole_e_Å": 0.58}, {"state": "the saddle", "is": "a saddle", "energy_eV": 0.11, "lengths_Å": {"H203–C238": 1.35, "Hf211–N199": 2.34, "N199–H203": 1.32, "Hf211–C238": 2.58}, "angles_deg": {"N199–H203–C238": 176, "Hf211–C238–H203": 54, "H203–N199–Hf211": 63, "C238–Hf211–N199": 65}, "imaginary_wavenumber_per_cm": 1143, "bonded_neighbours_Å": {"N199": "H201 1.02, H203 1.32, Si127 1.71, Hf211 2.34", "H203": "N199 1.32, C238 1.35, Hf211 2.11", "Hf211": "H203 2.11, 12 C at 2.28 to 2.62, N199 2.34", "C238": "H239 1.09, H240 1.09, H241 1.09, H203 1.35, Hf211 2.58"}, "bader_charges_e": {"N199": -1.77, "H203": 0.36, "Hf211": 2.2, "C238": -0.4}, "gap_eV": {"r²SCAN+rVV10": 3.52, "HSE06-D3(BJ)": 4.43}, "dipole_e_Å": 1.0}, {"state": "the path's end", "is": "a minimum", "energy_eV": -2.22, "lengths_Å": {"H203–C238": 1.09, "Hf211–N199": 2.06, "N199–H203": 5.85, "Hf211–C238": 6.13}, "bonded_neighbours_Å": {"N199": "H201 1.02, Si127 1.73, Hf211 2.06", "H203": "C238 1.09", "Hf211": "N199 2.06, 11 C at 2.27 to 2.60", "C238": "H203 1.09, H239 1.09, H241 1.09, H240 1.09"}, "bader_charges_e": {"N199": -1.74, "H203": -0.01, "Hf211": 2.22, "C238": -0.02}, "gap_eV": {"r²SCAN+rVV10": 3.37, "HSE06-D3(BJ)": 4.35}, "dipole_e_Å": 1.05}, {"state": "the surface after the step", "is": "a minimum", "lengths_Å": {"Hf211–N199": 2.06}, "bonded_neighbours_Å": {"N199": "H201 1.02, Si127 1.73, Hf211 2.06", "Hf211": "N199 2.06, 11 C at 2.27 to 2.60"}, "bader_charges_e": {"N199": -1.74, "Hf211": 2.22}, "gap_eV": {"r²SCAN+rVV10": 3.37, "HSE06-D3(BJ)": 4.34}, "band_edges_from_the_vacuum_eV": {"r²SCAN+rVV10": {"highest_filled": -4.47, "lowest_empty": -1.1}, "HSE06-D3(BJ)": {"highest_filled": -5.08, "lowest_empty": -0.74}}, "dipole_e_Å": 1.05}, {"state": "the leaving gas", "is": "a molecule of CH₄", "lengths_Å": {"H203–C238": 1.09}, "bonded_neighbours_Å": {"H203": "C238 1.09", "C238": "H239 1.09, H240 1.09, H203 1.09, H241 1.09"}, "bader_charges_e": {"H203": -0.01, "C238": 0.02}, "homo_lumo_gap_eV": {"r²SCAN+rVV10": 9.74, "HSE06-D3(BJ)": 10.18}}], "vibrations_at_its_top": {"method": "r²SCAN+rVV10, harmonic, with imaginary wavenumbers written as negative", "moving_atoms": "C14H22HfN", "zero_point_energy_less_the_reactants_eV": 0.02, "wavenumbers_per_cm": [3435, 3241, 3231, 3220, 3217, 3204, 3203, 3182, 3180, 3136, 3128, 3113, 3103, 3089, 3079, 3076, 3066, 3017, 3016, 3009, 2980, 1703, 1539, 1528, 1525, 1506, 1502, 1483, 1479, 1477, 1473, 1447, 1443, 1441, 1419, 1413, 1400, 1399, 1385, 1382, 1334, 1272, 1267, 1266, 1261, 1207, 1154, 1102, 1099, 1088, 1076, 1072, 1059, 1055, 1043, 1042, 989, 988, 955, 950, 942, 926, 872, 872, 867, 864, 831, 830, 810, 804, 799, 789, 734, 669, 653, 651, 647, 629, 627, 620, 619, 564, 532, 467, 435, 407, 374, 348, 344, 334, 329, 319, 294, 290, 284, 270, 263, 253, 237, 212, 184, 169, 162, 158, 133, 98, 73, 59, 58, 45, 38, 34, 23, -1138]}, "positions_Å": {"the saddle": "Si127 14.72 10.91 12.63; N199 14.08 10.33 14.10; H201 13.09 10.10 14.03; H203 14.69 9.39 14.79; Hf211 14.19 10.61 16.43; C212 15.79 11.01 18.37; C213 16.64 10.55 17.35; C214 17.61 9.41 17.47; C215 16.58 11.50 16.28; C216 15.74 12.56 16.69; C217 15.22 12.24 17.97; H218 15.62 10.50 19.31; H219 18.51 9.77 17.97; H220 17.90 9.01 16.50; H221 17.20 8.60 18.07; H222 17.11 11.42 15.34; H223 15.49 13.43 16.11; H224 14.53 12.84 18.54; C225 12.76 10.14 18.44; C226 11.81 10.59 17.50; C227 10.88 11.74 17.68; C228 11.80 9.65 16.44; C229 12.69 8.61 16.74; C230 13.32 8.92 17.98; H231 13.00 10.64 19.37; H232 9.98 11.40 18.19; H233 10.58 12.17 16.72; H234 11.33 12.53 18.28; H235 11.19 9.72 15.54; H236 12.90 7.75 16.12; H237 14.05 8.31 18.49; C238 15.37 8.49 15.53; H239 15.44 8.19 16.57; H240 16.37 8.67 15.16; H241 14.92 7.65 14.99; C242 13.10 12.48 15.72; H243 12.16 12.19 15.23; H244 12.86 13.20 16.50; H245 13.74 12.97 14.99", "the surface after the step": "Si127 14.76 10.87 12.57; N199 14.12 10.10 13.97; H201 13.95 9.13 13.72; Hf211 13.78 10.29 16.00; C212 15.11 11.23 17.92; C213 16.06 10.84 16.93; C214 17.15 9.82 17.06; C215 15.86 11.70 15.82; C216 14.80 12.58 16.10; C217 14.34 12.29 17.40; H218 15.01 10.77 18.89; H219 18.12 10.31 17.11; H220 17.18 9.14 16.21; H221 17.03 9.23 17.97; H222 16.43 11.64 14.89; H223 14.42 13.33 15.43; H224 13.52 12.78 17.91; C225 12.88 8.73 17.75; C226 11.96 8.57 16.69; C227 10.48 8.79 16.75; C228 12.67 8.01 15.60; C229 14.01 7.79 16.00; C230 14.14 8.23 17.34; H231 12.65 9.15 18.72; H232 9.99 7.88 17.10; H233 10.06 9.04 15.77; H234 10.23 9.60 17.44; H235 12.25 7.75 14.64; H236 14.79 7.37 15.38; H237 15.04 8.20 17.93; C242 11.84 11.48 15.93; H243 11.06 11.05 15.30; H244 11.41 11.53 16.94; H245 12.00 12.51 15.62"}}, {"sort": "exchange of its MeCp with the face's N–H", "equation": "N–H* + Hf(MeCp)₂Me₂ → N–Hf(MeCp)Me₂* + MeCpH", "reacting_bonds": {"where_the_path's_search_began": "at an NH₂ bonded to one Si, with that group's own hydrogen", "bonds_to_form": ["H203–C225", "Hf211–N199"], "bonds_to_break": ["N199–H203"], "bonds_free_to_break_or_stay": ["Hf211–C225", "Hf211–C226", "Hf211–C228", "Hf211–C229", "Hf211–C230"]}, "outcome": "Two saddles were found on the path.", "values": [{"quantity": "barrier, from the bound molecule to the highest saddle", "eV": {"r²SCAN+rVV10": 1.88, "HSE06-D3(BJ)": 1.85, "optB88-vdW": 1.77, "rev-vdW-DF2": 1.84, "ωB97M-V": 1.98}, "agreement": "The slab's 5 methods with dispersion span 0.21 eV, or 11% of r²SCAN+rVV10's value."}, {"quantity": "energy of the highest saddle, from the reactants apart", "eV": {"r²SCAN+rVV10": 0.99, "HSE06-D3(BJ)": 0.84, "optB88-vdW": 0.77, "rev-vdW-DF2": 1.09, "ωB97M-V": 1.01}, "agreement": "The slab's 5 methods with dispersion agree on the sign, and span 0.32 eV, or 32% of r²SCAN+rVV10's value."}, {"quantity": "reaction energy with all the products on the surface, from the reactants apart", "eV": {"r²SCAN+rVV10": -0.2, "HSE06-D3(BJ)": -0.48, "optB88-vdW": -0.53, "rev-vdW-DF2": -0.13, "ωB97M-V": -0.34}, "agreement": "The slab's 5 methods with dispersion agree on the sign, and span 0.40 eV, or 200% of r²SCAN+rVV10's value."}, {"quantity": "reaction energy with the by-product in the gas, from the reactants apart", "eV": {"r²SCAN+rVV10": 0.38, "HSE06-D3(BJ)": 0.17, "optB88-vdW": 0.14, "rev-vdW-DF2": 0.35, "ωB97M-V": 0.33}, "agreement": "The slab's 5 methods with dispersion agree on the sign, and span 0.24 eV, or 63% of r²SCAN+rVV10's value."}, {"quantity": "desorption energy of the by-product, which includes the surface's relaxation afterwards, with no barrier searched for", "eV": {"r²SCAN+rVV10": 0.58, "HSE06-D3(BJ)": 0.65, "optB88-vdW": 0.67, "rev-vdW-DF2": 0.48, "ωB97M-V": 0.67}, "agreement": "The slab's 5 methods with dispersion agree on the sign, and span 0.19 eV, or 33% of r²SCAN+rVV10's value."}], "states": [{"state": "saddle 2", "is": "a saddle", "energy_eV": 0.99, "lengths_Å": {"H203–C225": 1.32, "Hf211–N199": 2.24, "N199–H203": 1.51, "Hf211–C225": 3.69, "Hf211–C226": 3.04, "Hf211–C228": 2.66, "Hf211–C229": 3.35, "Hf211–C230": 3.95}, "angles_deg": {"N199–H203–C225": 160, "Hf211–C225–H203": 46, "H203–N199–Hf211": 101, "C225–Hf211–N199": 49, "C226–Hf211–N199": 70, "C228–Hf211–N199": 84, "C229–Hf211–N199": 70, "C230–Hf211–N199": 52}, "imaginary_wavenumber_per_cm": 991, "bonded_neighbours_Å": {"N199": "H201 1.02, Si127 1.75, Hf211 2.24", "H203": "C225 1.32", "Hf211": "8 C at 2.21 to 2.66, N199 2.24", "C225": "H231 1.09, H203 1.32, C226 1.45, C230 1.45", "C226": "C228 1.39, C225 1.45, C227 1.49", "C228": "H235 1.08, C226 1.39, C229 1.45, Hf211 2.66", "C229": "H236 1.08, C230 1.37, C228 1.45", "C230": "H237 1.08, C229 1.37, C225 1.45"}, "bader_charges_e": {"N199": -1.71, "H203": 0.32, "Hf211": 2.29, "C225": -0.17, "C226": -0.06, "C228": -0.22, "C229": -0.08, "C230": -0.07}, "gap_eV": {"r²SCAN+rVV10": 2.88, "HSE06-D3(BJ)": 3.87}, "dipole_e_Å": 0.81}, {"state": "the path's end", "is": "a minimum", "energy_eV": -0.2, "lengths_Å": {"H203–C225": 1.1, "Hf211–N199": 2.06, "N199–H203": 2.85, "Hf211–C225": 4.41, "Hf211–C226": 5.37, "Hf211–C228": 5.77, "Hf211–C229": 5.22, "Hf211–C230": 4.35}, "bonded_neighbours_Å": {"N199": "H201 1.02, Si127 1.73, Hf211 2.06", "H203": "C225 1.10", "Hf211": "N199 2.06, C238 2.20, C242 2.22, C216 2.48, C217 2.48, C215 2.53, C212 2.54, C213 2.60", "C225": "H203 1.10, H231 1.10, C230 1.50, C226 1.50", "C226": "C228 1.35, C227 1.48, C225 1.50", "C228": "H235 1.08, C226 1.35, C229 1.46", "C229": "H236 1.08, C230 1.35, C228 1.46", "C230": "H237 1.08, C229 1.35, C225 1.50"}, "bader_charges_e": {"N199": -1.79, "H203": 0.0, "Hf211": 2.28, "C225": -0.01, "C226": -0.02, "C228": -0.05, "C229": -0.05, "C230": -0.07}, "gap_eV": {"r²SCAN+rVV10": 3.29, "HSE06-D3(BJ)": 4.29}, "dipole_e_Å": 0.88}, {"state": "the surface after the step", "is": "a minimum", "lengths_Å": {"Hf211–N199": 2.05}, "bonded_neighbours_Å": {"N199": "H201 1.02, Si127 1.73, Hf211 2.05", "Hf211": "N199 2.05, C238 2.21, C242 2.22, C216 2.48, C217 2.48, C215 2.52, C212 2.54, C213 2.59"}, "bader_charges_e": {"N199": -1.78, "Hf211": 2.29}, "gap_eV": {"r²SCAN+rVV10": 3.25, "HSE06-D3(BJ)": 4.25}, "band_edges_from_the_vacuum_eV": {"r²SCAN+rVV10": {"highest_filled": -4.56, "lowest_empty": -1.3}, "HSE06-D3(BJ)": {"highest_filled": -5.18, "lowest_empty": -0.93}}, "dipole_e_Å": 0.94}]}], "rates": {"about": "Rates are by transition-state theory, from each named method's energies on r²SCAN+rVV10's structures, with a value for each temperature. The spread is the range of the methods' logarithms. rev-vdW-DF2 and optB88-vdW are close kin, so their agreement shows little. Gases are ideal, with their translation, rigid rotation, symmetry number and spin. Calculated vibrations are r²SCAN+rVV10's harmonic ones, of the whole molecule and of the surface's light atoms that it engages. A small imaginary one counts as real, and any under 50 cm⁻¹ is raised to that. Estimated vibrations come from a rule of ours, which turns a gas's rigid motions into soft vibrations and is fitted to calculated ones, so their prefactors are only typical ones. On 919 calculated states, most of them outside that fit, it misses the free energy's thermal part by 12% on average (about 13-fold in a rate at 280 °C), and by far more with bulky ligands, so it's shifted to match a like calculated state where there is one. Every site is taken to cover 0.2 nm², to match the calculated one, to ignore its neighbours and to trap each molecule that strikes it while it's empty. Desorption follows from that by detailed balance. “At once” marks a constant over kT/h, about 10¹³ s⁻¹, where this theory fails and no spread is given. A reaction's rate is how fast an unreacted site is converted for good, if that were its only reaction. A product can fall back until its by-product leaves, or until a further step uses it up, which is assumed to take a second. Only the time that a site spends unreacted is counted, so a rate can exceed that step's. The rate includes the wait for a molecule, so it can't exceed the collisions, and methods that all reach that limit may still differ on the barrier. Tunnelling, other conformers and a weakly bound molecule's free gliding are left out, so the spread isn't the whole error. These are single steps on an ideal face, and not rates of growth.", "celsius": [150, 250, 350, 450], "gas_pressure_Pa": 10, "log10_collisions_with_a_site_per_second": [4.1, 4.1, 4.0, 4.0], "the_whole_molecule": {"vibrations": "calculated", "entropy_of_adsorption_J_per_mol_K_at_250_C_and_1_bar": -191, "desorption": {"log10_prefactor_per_second_at_250_C": 17.9, "arrhenius_activation_energy_eV_at_250_C": {"r²SCAN+rVV10": 0.78, "rev-vdW-DF2": 0.64, "optB88-vdW": 0.89, "HSE06-D3(BJ)": 0.89, "ωB97M-V": 0.86}, "log10_rate_constant_per_second": {"r²SCAN+rVV10": [8.5, 10.3, 11.5, 12.4], "rev-vdW-DF2": [10.2, 11.7, 12.7, "at once"], "optB88-vdW": [7.2, 9.3, 10.6, 11.6], "HSE06-D3(BJ)": [7.2, 9.2, 10.6, 11.6], "ωB97M-V": [7.6, 9.6, 10.9, 11.8], "spread": [3.0, 2.5, 2.1, null]}}, "log10_share_of_sites_taken_if_it_did_not_react": {"r²SCAN+rVV10": [-4.4, -6.2, -7.5, -8.3], "rev-vdW-DF2": [-6.1, -7.6, -8.6, -9.4], "optB88-vdW": [-3.1, -5.2, -6.6, -7.6], "HSE06-D3(BJ)": [-3.1, -5.2, -6.6, -7.6], "ωB97M-V": [-3.4, -5.5, -6.8, -7.8], "spread": [3.0, 2.4, 2.0, 1.8]}}, "reactions": [{"equation": "N–H* + Hf(MeCp)₂Me₂ → N–Hf(MeCp)₂Me* + CH₄", "vibrations": "calculated", "over_its_transition_state_from_the_bound_molecule": {"log10_prefactor_per_second_at_250_C": 10.8, "arrhenius_activation_energy_eV_at_250_C": {"r²SCAN+rVV10": 0.95, "rev-vdW-DF2": 0.92, "optB88-vdW": 0.95, "HSE06-D3(BJ)": 0.92, "ωB97M-V": 1.11}, "log10_rate_constant_per_second": {"r²SCAN+rVV10": [-0.6, 1.6, 3.1, 4.1], "rev-vdW-DF2": [-0.2, 1.9, 3.3, 4.3], "optB88-vdW": [-0.6, 1.6, 3.1, 4.1], "HSE06-D3(BJ)": [-0.2, 1.9, 3.3, 4.3], "ωB97M-V": [-2.5, 0.0, 1.8, 3.0], "spread": [2.3, 1.9, 1.5, 1.3]}}, "log10_reverse_rate_constant_per_second": {"r²SCAN+rVV10": [-16.8, -11.6, -8.2, -5.6], "rev-vdW-DF2": [-16.9, -11.7, -8.2, -5.7], "optB88-vdW": [-18.3, -12.9, -9.2, -6.5], "HSE06-D3(BJ)": [-17.7, -12.4, -8.8, -6.2], "ωB97M-V": [-19.3, -13.7, -9.9, -7.1], "spread": [2.5, 2.1, 1.7, 1.5]}, "desorption_of_its_by_product": {"log10_prefactor_per_second_at_250_C": 13.5, "arrhenius_activation_energy_eV_at_250_C": {"r²SCAN+rVV10": 0.1, "rev-vdW-DF2": 0.07, "optB88-vdW": 0.13, "HSE06-D3(BJ)": 0.11, "ωB97M-V": 0.11}, "log10_rate_constant_per_second": {"r²SCAN+rVV10": [12.3, 12.5, 12.7, 12.8], "rev-vdW-DF2": [12.7, 12.8, 12.9, 13.0], "optB88-vdW": [11.9, 12.2, 12.4, 12.5], "HSE06-D3(BJ)": [12.1, 12.4, 12.5, 12.6], "ωB97M-V": [12.2, 12.4, 12.6, 12.7], "spread": [0.8, 0.6, 0.5, 0.5]}}, "log10_chance_that_a_colliding_molecule_reacts_before_it_leaves": {"r²SCAN+rVV10": [-9.1, -8.7, -8.4, -8.2], "rev-vdW-DF2": [-10.5, -9.8, -9.4, -9.0], "optB88-vdW": [-7.8, -7.7, -7.6, -7.5], "HSE06-D3(BJ)": [-7.4, -7.4, -7.3, -7.3], "ωB97M-V": [-10.1, -9.5, -9.1, -8.8], "spread": [3.1, 2.4, 2.1, 1.7]}, "log10_rate_per_site_per_second_if_it_were_the_only_reaction": {"r²SCAN+rVV10": [-5.0, -4.6, -4.4, -4.2], "rev-vdW-DF2": [-6.4, -5.8, -5.3, -5.0], "optB88-vdW": [-3.7, -3.6, -3.5, -3.5], "HSE06-D3(BJ)": [-3.3, -3.3, -3.3, -3.2], "ωB97M-V": [-5.9, -5.4, -5.1, -4.8], "spread": [3.1, 2.5, 2.0, 1.8]}}, {"equation": "N–H* + Hf(MeCp)₂Me₂ → N–Hf(MeCp)Me₂* + MeCpH", "vibrations": "calculated and estimated", "over_its_transition_state_from_the_bound_molecule": {"log10_prefactor_per_second_at_250_C": 10.8, "log10_rate_constant_per_second": {"r²SCAN+rVV10": [-11.0, -6.8, -4.0, -2.0], "rev-vdW-DF2": [-10.5, -6.4, -3.7, -1.7], "optB88-vdW": [-9.6, -5.7, -3.1, -1.2], "HSE06-D3(BJ)": [-10.6, -6.5, -3.7, -1.7], "ωB97M-V": [-12.2, -7.8, -4.8, -2.6], "spread": [2.6, 2.1, 1.7, 1.4]}}, "log10_rate_per_site_per_second_if_it_were_the_only_reaction": {"r²SCAN+rVV10": [-15.4, -13.1, -11.5, -10.3], "rev-vdW-DF2": [-16.6, -14.1, -12.3, -11.0], "optB88-vdW": [-12.7, -10.9, -9.7, -8.8], "HSE06-D3(BJ)": [-13.6, -11.7, -10.3, -9.3], "ωB97M-V": [-15.6, -13.2, -11.6, -10.4], "spread": [3.9, 3.2, 2.6, 2.2]}}]}, "run_times": ["placing of the adsorbate's starts, by geometry alone: 14 s on 4 vCPUs (AMD EPYC).", "relaxations with a learned potential, and not DFT, 2 runs (245 atoms): 2 to 93 s each on one shared H100.", "anneals by molecular dynamics, and relaxations with a learned potential, and not DFT, 3 runs (231 to 245 atoms): 48 to 92 s each on one shared H100.", "search for poses with the learned potential PET-MAD-S 1.6.0 and D3 (245 atoms): 3,592 s on 16 vCPUs (AMD EPYC).", "r²SCAN+rVV10 relaxation, with the learned potential PET-MAD choosing the steps, 15 runs (210 to 245 atoms): 51 to 432 s each on 16 vCPUs (AMD EPYC, Intel Xeon).", "r²SCAN+rVV10 single point, with a search for lower electronic states, 17 runs (210 to 245 atoms): 93 to 825 s each on 16 vCPUs (AMD EPYC, Intel Xeon).", "r²SCAN+rVV10 relaxation of a molecule in the DFT code, with the learned potential PET-MAD choosing the steps (35 atoms): 35 s on 16 vCPUs (AMD EPYC).", "r²SCAN+rVV10 single point of a molecule in the DFT code, with a search for lower electronic states (35 atoms): 55 s on 16 vCPUs (AMD EPYC).", "search for the step's paths with the learned potential PET-MAD and D3(BJ), 2 runs (245 atoms): 9,522 to 11,790 s each on 16 vCPUs (Intel Xeon).", "first guesses at the step's saddles with the learned potential PET-MAD and D3(BJ), 2 runs (245 atoms): 925 to 1,061 s each on 16 vCPUs (Intel Xeon).", "searches for saddles and their ends with a learned potential, and not DFT, 6 runs (245 atoms): 51 to 363 s each on one shared H100.", "turning groups about their bonds, with no energies, 2 runs: 4 s each on 4 vCPUs (AMD EPYC).", "checks of the proposed structures with the learned potential PET-MAD and D3(BJ), 2 runs (245 atoms): 1,529 to 2,533 s each on 8 vCPUs (AMD EPYC).", "r²SCAN+rVV10 search for saddles and their ends in the DFT code, with the learned potential PET-MAD choosing the steps, 2 runs (245 atoms): 3,146 to 5,533 s each on 32 vCPUs (Intel Xeon).", "r²SCAN+rVV10 relaxation of a molecule in the DFT code, with the learned potential PET-MAD choosing the steps, 2 runs (5 to 14 atoms): 42 to 58 s each on 8 vCPUs (Intel Xeon).", "r²SCAN+rVV10 single point of a molecule in the DFT code, with a search for lower electronic states, 2 runs (5 to 14 atoms): 34 to 137 s each on 8 vCPUs (Intel Xeon).", "rev-vdW-DF2 single point of a molecule in the DFT code, with a search for lower electronic states (35 atoms): 36 s on 16 vCPUs (AMD EPYC).", "optB88-vdW single point of a molecule in the DFT code, with a search for lower electronic states (35 atoms): 30 s on 16 vCPUs (AMD EPYC).", "HSE06-D3(BJ) single point of a molecule in the DFT code, with a search for lower electronic states (35 atoms): 137 s on 16 vCPUs (Intel Xeon).", "ωB97M-V single point of a molecule in the DFT code, with a search for lower electronic states (35 atoms): 160 s on 16 vCPUs (AMD EPYC).", "rev-vdW-DF2 single point of a molecule in the DFT code, with a search for lower electronic states, 2 runs (5 to 14 atoms): 10 to 36 s each on 8 vCPUs (AMD EPYC, Intel Xeon).", "optB88-vdW single point of a molecule in the DFT code, with a search for lower electronic states, 2 runs (5 to 14 atoms): 10 to 37 s each on 8 vCPUs (AMD EPYC, Intel Xeon).", "HSE06-D3(BJ) single point of a molecule in the DFT code, with a search for lower electronic states, 2 runs (5 to 14 atoms): 11 to 48 s each on 8 vCPUs (AMD EPYC, Intel Xeon).", "ωB97M-V single point of a molecule in the DFT code, with a search for lower electronic states, 2 runs (5 to 14 atoms): 83 to 205 s each on 8 vCPUs (Intel Xeon).", "rev-vdW-DF2 single point, with a search for lower electronic states, 2 runs (210 to 245 atoms): 101 to 108 s each on 16 vCPUs (AMD EPYC).", "optB88-vdW single point, with a search for lower electronic states, 2 runs (210 to 245 atoms): 79 to 131 s each on 16 vCPUs (AMD EPYC).", "HSE06-D3(BJ) single point, with a search for lower electronic states, 2 runs (210 to 245 atoms): 444 to 451 s each on 16 vCPUs (AMD EPYC).", "a run of the DFT code that needed more memory, 4 runs (210 to 245 atoms): 477 to 732 s each on 16 vCPUs (AMD EPYC, Intel Xeon).", "ωB97M-V single point, with a search for lower electronic states (210 atoms): 55 s on one H200.", "rev-vdW-DF2 single points on 4 structures in the DFT code, with a search for lower electronic states (245 atoms): 444 s on 16 vCPUs (AMD EPYC).", "optB88-vdW single points on 4 structures in the DFT code, with a search for lower electronic states (245 atoms): 476 s on 16 vCPUs (AMD EPYC).", "HSE06-D3(BJ) single points on 4 structures in the DFT code, with a search for lower electronic states (245 atoms): 7,458 s on 16 vCPUs (Intel Xeon).", "ωB97M-V single points on 4 structures in the DFT code, with a search for lower electronic states (245 atoms): 13,195 s on 32 vCPUs (Intel Xeon).", "r²SCAN+rVV10 search for saddles and their ends in the DFT code, with the learned potential PET-MAD choosing the steps, 2 runs (245 atoms): 4,091 to 5,390 s each on 16 vCPUs (Intel Xeon).", "rev-vdW-DF2 single points on 5 structures in the DFT code, with a search for lower electronic states (245 atoms): 503 s on 16 vCPUs (AMD EPYC).", "optB88-vdW single points on 5 structures in the DFT code, with a search for lower electronic states (245 atoms): 455 s on 16 vCPUs (AMD EPYC).", "HSE06-D3(BJ) single points on 5 structures in the DFT code, with a search for lower electronic states (245 atoms): 2,394 s on 16 vCPUs (AMD EPYC).", "ωB97M-V single points on 5 structures in the DFT code, with a search for lower electronic states (245 atoms): 7,503 s on 32 vCPUs (AMD EPYC).", "r²SCAN+rVV10 force constants by finite differences in the DFT code, 22 runs (35 to 245 atoms): 417 to 3,771 s each on 16 vCPUs (AMD EPYC, Intel Xeon).", "ωB97M-V single point, with a search for lower electronic states (245 atoms): 935 s on 32 vCPUs (AMD EPYC).", "r²SCAN+rVV10 force constants by finite differences in the DFT code (5 atoms): 230 s on 8 vCPUs (Intel Xeon)."]}